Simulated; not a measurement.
{"formula": "Mg4Zn3", "space_group": "P6_3/m", "property": "relaxed structure and formation energy", "method": {"name": "r²SCAN", "program": "dft", "known_error": "On alloys and other crystals with few anions or none in our tests, it missed measured formation enthalpies by 0.05 eV per atom and volumes by 1.5% on average. Its competing phases and elements may have used any of our builds. Put on one zero, their energies agreed within 0.13 meV per atom in nine of ten, but about one magnetic run in fifty ended in another state."}, "notes": ["A learned potential took the relaxation's first steps, and DFT finished it. No distortion of lower symmetry was looked for, except any that an order of spins or orbitals brings, so the crystal may be unstable against one.", "The hull is built from a list of measured and predicted phases of these elements, in the same method. Most of those were relaxed by a learned potential and then loosely by DFT, which in a few left the potential's cell as it was.", "The states at the Fermi level are averaged over about 0.1 eV.", "A label such as Mg1 counts that element's sites, in the structure's order.", "The formation energy is relative to hcp Mg and hcp Zn."], "values": {"formation_energy_eV_per_atom": -0.038, "energy_above_hull_meV_per_atom": 68, "cohesive_energy_eV_per_atom": 1.65, "band_gap_eV": 0.0, "states_at_fermi_level_per_eV_per_atom": 0.26, "unenhanced_sommerfeld_coefficient_mJ_per_K2_per_mol_of_atoms": 0.61, "density_g_per_cm3": 3.84, "volume_Å3_per_atom": 18.12, "magnetic_order": "none", "dimensions_of_bonding": 3, "is_polar": false, "nearest_neighbours_Å": {"Mg–Zn": 2.75}, "neighbours": {"Mg1": "9 Zn (6 at 2.91 and 3 at 2.95 Å) and 3 Mg at 3.05 Å [anticuboctahedron]", "Mg2": "5 Zn (4 at 2.75 to 2.84 and 1 at 3.25 Å) and 7 Mg (4 at 2.96, 1 at 3.05 and 2 at 3.23 Å) [anticuboctahedron]", "Zn": "8 Mg at 2.75 to 3.25 Å and 4 Zn (2 at 2.80 and 2 at 3.09 Å) [anticuboctahedron]"}, "lowest_mixture_of_other_formulas": [{"formula": "MgZn2", "space_group": "P6_3/mmc", "share_of_atoms": 0.643, "formation_energy_eV_per_atom": -0.165, "structure_is_from": "the Materials Project"}, {"formula": "Mg", "share_of_atoms": 0.357}], "energy_above_that_mixture_meV_per_atom": 68}, "structure": {"cell": {"a": 7.977, "c": 4.604}, "sites": [["Mg", "2c", "1/3", "2/3", 0.25], ["Mg", "6h", 0.0162, 0.2413, 0.25], ["Zn", "6h", 0.4768, 0.3902, 0.25]], "relaxed_in": "r²SCAN", "before_relaxation": {"source": "a calculated one from the Open Quantum Materials Database", "space_group": "P6_3/m", "cell": {"a": 7.945, "c": 4.664}, "sites": [["Mg", "2c", "1/3", "2/3", 0.25], ["Mg", "6h", 0.0222, 0.2418, 0.25], ["Zn", "6h", 0.4762, 0.387, 0.25]]}}, "notes_on_the_results": {"notes": ["Another structure of this formula, one from Alexandria in space group P6/mmm, lies 34 meV per atom below the crystal. That structure has a formation energy of −0.073 eV per atom and 18.4 Å³ per atom, and is listed with 7 atoms in its primitive cell. On its own mesh of k-points, that structure's gap is zero in r²SCAN.", "No lower state came from starting with parallel spins.", "Its electrons could fill whole bands, but these overlap the next by at least 1.72 eV."]}, "run_times": {"relaxation_and_ground_state": ["The learned potential PET-MAD, first guess at the structure, which DFT may not use (14 atoms): 14 s on 4 vCPUs (AMD EPYC).", "r²SCAN single point, 2 runs (14 atoms): 13 s (45 k-points, spin-polarised) and 13 s (200 k-points, light settings) on 4 vCPUs (Intel Xeon).", "r²SCAN single point, 3 runs (14 atoms): from 8 s (539 k-points) to 11 s (200 k-points, spin-polarised, light settings) on 16 vCPUs (Intel Xeon), summing to 28 s.", "r²SCAN relaxation (14 atoms, 200 k-points, 5 steps): 4 s on 16 vCPUs (AMD EPYC).", "r²SCAN single point with band energies (14 atoms, 225 k-points, bands at 128 k-points): 16 s on 16 vCPUs (Intel Xeon).", "Together these used 15 vCPU-minutes."]}}